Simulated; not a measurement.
{"formula": "Co2FeAl", "space_group": "P4/mmm", "property": "core-level shift in X-ray photoemission", "of": {"line": "Co 2p", "reference": "CoTe₂, in space group 164"}, "method": {"name": "r²SCAN without spin–orbit coupling, with a core electron lifted to the Fermi level on one atom in a supercell of 32 atoms, and the valence electrons relaxed (ΔSCF). Our own script subtracts the reference crystal's result", "program": "VASP 6.6.1", "known_error": "Our only tests on magnets were ten lines of Fe, Co, Ni, NiO, Co₃Sn₂S₂, CuBi₂O₄ and VN (to which r²SCAN gives moments), of which divalent Cu's lay 1.5 eV below the measured one, and the others from 0.7 below to 0.4 above, while in ionic oxides without moments most lines were about 1 eV too high."}, "notes": ["A positive shift is a higher binding energy than the reference's. The initial-state part is from the level's depth in the ground state, and the screening part is positive where the hole is screened less well than in the reference. Satellites, vibrations and surfaces are left out.", "The level's depth is from the crystal's own cell, and the screening part from two runs of the supercell with the same settings, with the hole and without. There the hole's atom is a species of its own, and the others may have softer PAW files.", "The reference was calculated at its structure as relaxed in r²SCAN+rVV10.", "The remaining notes are on the crystal's structure and ground state.", "r²SCAN puts the magnetic metals Cr, Fe and Co too low in energy beside many of their compounds, so one that has been made can seem unstable, most of all where that element is among its competing phases.", "r²SCAN can give a metal moments that are too large, or that the real one lacks, and can choose the wrong order."], "caution": "Some of these results are doubtful; see the notes after them.", "values": {"binding_energy_from_the_fermi_level_eV": 778.27, "binding_energy_shift_eV": 0.21, "initial_state_part_eV": 0.25, "screening_part_eV": -0.05, "counted_from": "the Fermi level", "reference_counted_from": "the Fermi level"}, "structure": {"cell": {"a": 2.843, "c": 5.649}, "sites": [["Co", "2g", 0, 0, 0.241], ["Fe", "1c", 0.5, 0.5, 0], ["Al", "1d", 0.5, 0.5, 0.5]], "relaxed_in": "r²SCAN", "starting_structure": "a calculated one from the Open Quantum Materials Database"}, "ground_state": {"method": "r²SCAN", "program": "our DFT code", "energy_above_hull_meV_per_atom": 34, "magnetic_order": "ferromagnetic"}, "notes_on_the_results": {"notes": ["The spins were started in the crystal's ferromagnetic order. The reference, CoTe₂, is calculated with no moments allowed, so any shift includes what the moments themselves do. The calculated moment on Co, if it is real, would split the line into a multiplet. That is left out, since the level is averaged over both spins, so a spectrum's tallest peak may lie elsewhere. The hole changes its atom's valence moment from 1.3 to 0.6 μB. A real line then has satellites, and this is the energy of its best screened part.", "The remaining notes are on the crystal's structure and ground state.", "The crystal lies 34 meV per atom above another structure of this formula, one from the Materials Project in space group Fm-3m."]}, "run_times": {"this_property": ["VASP, r²SCAN ground state with its core levels, 2 runs: 1.9 min (3 atoms, 3,600 k-points) and 3.8 min (4 atoms, 4,624 k-points, spin-polarised) on 16 vCPUs (AMD EPYC).", "VASP, r²SCAN ΔSCF core-level binding energy from a ground state and a core-hole run, 2 runs: 16 min (32 atoms, 75 k-points, spin-polarised) and 18 min (54 atoms, 25 k-points) on 16 vCPUs (AMD EPYC).", "Together these used 11 vCPU-hours.", "Its runs, timed or not, include those on its reference."]}}